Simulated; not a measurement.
{"material": "amorphous La₅₆Al₃₀Hf₁₄ oxide", "family": "amorphous high-κ oxides", "design": {"base": "La", "second": "Al", "second_percent": 30, "third": "Hf", "third_percent": 14, "fourth": null, "fourth_percent": 0, "nitrogen": 0}, "nominal_atomic_percent": {"Al": 11.67, "Hf": 5.45, "La": 21.79, "O": 61.09}, "method": "One cell of this glass, which learned potentials quenched from the melt and DFT then relaxed. One cell's values scatter about the glass's. Springs kept the hot anions from pairing. So fast a quench leaves more disorder than a real glass has, and the composition may really crystallise or unmix. VASP then calculated the cells in r²SCAN+rVV10 at one k-point, without spin. A cell counts as relaxed if no force is over 0.15 eV/Å. A learned potential proposes how the ions follow a strain or a field, and directions in which it slides are pinned. That can leave one cell's modulus a fifth too high. The moduli are Voigt's averages, an upper bound. Neighbours are counted within 1.32 times the cation's usual distance to its three nearest anions, and their means are over the cations. The mean bond length averages each kind of bond's median. The formation energy is from the elements' crystals and molecules, whose runs had their own cutoff and k-meshes, with no correction. The electrons' responses are plain r²SCAN's. The spectrum is of independent electrons on a finer mesh, with the empty bands raised by HSE06's shift. Tauc's line is fitted where α is 30,000 to 200,000 per cm, and no gap is given where it ends well below the cells' lowest transitions. The index is at 633 nm, from ε∞ in a finite field, with that spectrum's dispersion.", "check_against_measurements": {"summary": "Against measurements on dense films and bulk glasses of oxides and oxynitrides, this method's mean error, and its root-mean-square error in a change, were: density 1% low and 5% (45 cases); Young's modulus 18% low and 21% (29 cases); index 1% high and 3% (34 cases); dielectric constant κ 3% low and 37% (76 cases); Tauc gap 13% low and 23% (31 cases, and 1 with no value). Over amorphous materials of all sorts, they were 1% high and 2% for 50 bond lengths, and 1% high and 13% for 53 coordination numbers. No formation energy or thermal conductivity was compared.", "properties": {"density": {"bar": "met", "least_change_taken_as_resolved": "12%"}, "Young's modulus": {"bar": "missed, with an error in a change of 21% (23% among films), against a bar of 11% and 64% for predicting no change", "least_change_taken_as_resolved": "26%"}, "refractive index": {"bar": "missed, with an error in a change of 4.1% among films, against a bar of 3.5% and 19% for predicting no change", "least_change_taken_as_resolved": "7%"}, "dielectric constant κ": {"bar": "missed, with an error in a change of 37% (45% among films), against a bar of 15% and 90% for predicting no change", "least_change_taken_as_resolved": "57%"}, "Tauc gap": {"bar": "missed, with an error in a change of 23%, against a bar of 9% and 39% for predicting no change", "least_change_taken_as_resolved": "26%"}, "mean bond length": {"bar": "missed, with an error in a change of 2.7% among films, against a bar of 2% and 22% for predicting no change", "least_change_taken_as_resolved": "4%"}, "mean coordination number": {"bar": "missed, with an error in a change of 13% (15% among films), against a bar of 10% and 69% for predicting no change", "least_change_taken_as_resolved": "17%"}}}, "known_limit": "In the comparison with measurements, five of nine films with much La or Zr had a calculated κ of 1.6 to 1.8 times the measured one, though two of LaLuO₃ had a third too little. So a rise in κ that comes from adding either may not be real.", "atoms_in_the_cell": {"Al": 12, "Hf": 5, "La": 22, "O": 61}, "density_g_per_cm3": 5.976, "youngs_modulus_gpa": 99.552, "mean_coordination": 5.974, "mean_bond_length_angstrom": 2.295, "formation_energy_ev_per_atom": -3.6, "bulk_modulus_gpa": 78.384, "shear_modulus_gpa": 38.636, "failures": [], "structure_from_the_learned_potential": {"cubic_cell_side_angstrom": 11.357, "positions_angstrom": {"Al": [[0.029, 1.272, 6.505], [9.436, 3.804, 7.498], [6.299, 3.489, 1.02], [6.046, 6.927, 7.988], [8.902, 10.794, 10.651], [10.847, 2.946, 3.976], [11.113, 5.311, 6.029], [10.916, 1.554, 1.002], [6.932, 10.441, 8.886], [1.196, 8.074, 9.535], [9.401, 10.411, 7.761], [8.223, 1.252, 1.754]], "Hf": [[4.848, 0.986, 4.063], [0.544, 8.537, 6.087], [6.736, 6.259, 0.139], [2.521, 5.967, 0.478], [7.866, 4.227, 3.365]], "La": [[2.909, 9.456, 3.474], [2.502, 2.61, 1.375], [6.751, 9.633, 2.383], [5.617, 9.516, 6.036], [3.019, 6.346, 7.04], [4.656, 6.143, 3.253], [10.71, 10.472, 3.252], [2.447, 3.16, 5.374], [9.126, 7.228, 8.82], [4.28, 8.433, 10.11], [0.982, 0.023, 10.141], [4.999, 0.325, 0.05], [5.9, 3.857, 6.19], [7.805, 2.365, 9.53], [1.005, 3.444, 8.925], [9.784, 7.829, 1.096], [3.802, 0.952, 7.9], [8.574, 7.211, 4.996], [10.088, 4.442, 0.441], [8.155, 1.125, 5.329], [0.925, 6.377, 3.213], [4.496, 4.009, 9.756]], "O": [[10.057, 8.857, 7.097], [9.119, 0.803, 3.158], [7.296, 0.188, 10.218], [9.201, 3.228, 4.491], [6.923, 5.455, 4.617], [0.359, 4.395, 4.612], [6.485, 2.613, 4.093], [5.338, 5.348, 7.888], [2.348, 6.782, 9.918], [3.078, 3.435, 7.884], [10.947, 6.925, 5.237], [4.62, 6.159, 0.048], [1.33, 1.083, 7.698], [11.065, 2.844, 2.217], [4.819, 2.694, 0.701], [7.92, 3.003, 1.601], [2.995, 1.161, 10.226], [9.042, 9.94, 0.811], [1.474, 8.243, 7.79], [0.383, 1.659, 4.798], [9.494, 5.384, 6.753], [9.691, 3.961, 9.253], [7.63, 10.837, 7.31], [5.34, 9.473, 0.403], [8.766, 6.186, 11.011], [6.319, 4.965, 1.956], [0.931, 10.04, 4.924], [8.785, 8.996, 3.678], [3.314, 2.26, 3.523], [0.292, 2.416, 11.012], [5.2, 10.398, 8.76], [2.462, 4.166, 10.876], [5.126, 8.38, 3.991], [6.774, 4.177, 10.8], [4.161, 11.197, 2.501], [4.539, 2.005, 5.924], [7.96, 2.904, 7.23], [8.33, 9.418, 9.342], [6.689, 0.539, 1.61], [6.577, 7.14, 9.647], [7.288, 7.55, 6.947], [10.851, 2.911, 7.003], [4.644, 7.931, 7.671], [0.173, 8.432, 2.543], [0.577, 0.201, 1.313], [7.285, 7.529, 1.498], [3.91, 5.016, 5.221], [2.117, 9.45, 10.189], [9.309, 1.167, 0.326], [10.019, 11.256, 9.286], [10.065, 0.152, 6.488], [6.488, 11.112, 4.496], [9.306, 5.483, 2.659], [10.908, 7.976, 10.082], [2.897, 7.388, 2.032], [2.182, 7.578, 5.12], [2.711, 4.786, 2.203], [0.971, 5.259, 7.257], [3.926, 10.867, 5.276], [5.604, 2.166, 8.896], [0.445, 5.931, 0.848]]}}, "structure_relaxed_by_dft": {"cubic_cell_side_angstrom": 11.34, "positions_angstrom": {"Al": [[0.023, 1.249, 6.492], [9.418, 3.798, 7.491], [6.3, 3.441, 1.037], [6.055, 6.909, 7.98], [8.887, 10.763, 10.623], [10.819, 2.95, 3.976], [11.092, 5.321, 6.028], [10.89, 1.564, 1.013], [6.906, 10.427, 8.866], [1.201, 8.087, 9.526], [9.375, 10.376, 7.746], [8.216, 1.259, 1.743]], "Hf": [[4.864, 0.982, 4.038], [0.56, 8.522, 6.085], [6.729, 6.221, 0.135], [2.51, 5.961, 0.475], [7.863, 4.238, 3.353]], "La": [[2.91, 9.448, 3.452], [2.48, 2.598, 1.364], [6.727, 9.633, 2.359], [5.612, 9.485, 6.014], [3.011, 6.318, 7.055], [4.672, 6.141, 3.241], [10.721, 10.481, 3.282], [2.442, 3.145, 5.346], [9.134, 7.206, 8.808], [4.284, 8.395, 10.097], [0.962, 0.011, 10.153], [4.975, 0.335, 0.007], [5.872, 3.859, 6.173], [7.798, 2.334, 9.512], [1.013, 3.403, 8.899], [9.739, 7.82, 1.169], [3.787, 0.916, 7.862], [8.558, 7.201, 4.976], [10.09, 4.43, 0.413], [8.145, 1.13, 5.328], [0.938, 6.361, 3.219], [4.49, 3.963, 9.753]], "O": [[10.05, 8.834, 7.079], [9.127, 0.816, 3.139], [7.28, 0.168, 10.213], [9.176, 3.232, 4.499], [6.897, 5.451, 4.612], [0.353, 4.387, 4.627], [6.475, 2.606, 4.066], [5.352, 5.326, 7.905], [2.334, 6.785, 9.907], [3.098, 3.452, 7.837], [10.93, 6.919, 5.233], [4.611, 6.131, 0.02], [1.334, 1.078, 7.675], [11.049, 2.862, 2.219], [4.794, 2.69, 0.692], [7.957, 3.018, 1.598], [2.949, 1.203, 10.201], [8.991, 9.922, 0.808], [1.492, 8.256, 7.787], [0.364, 1.649, 4.784], [9.476, 5.381, 6.753], [9.673, 3.986, 9.247], [7.605, 10.843, 7.294], [5.34, 9.476, 0.37], [8.756, 6.186, 11.022], [6.305, 4.927, 1.952], [0.948, 10.055, 4.962], [8.798, 8.98, 3.63], [3.31, 2.238, 3.51], [0.269, 2.432, 11.0], [5.173, 10.38, 8.754], [2.435, 4.168, 10.848], [5.15, 8.367, 3.979], [6.777, 4.135, 10.794], [4.164, 11.169, 2.476], [4.545, 1.975, 5.898], [7.933, 2.904, 7.225], [8.324, 9.418, 9.292], [6.65, 0.611, 1.6], [6.593, 7.135, 9.637], [7.292, 7.537, 6.936], [10.817, 2.88, 7.004], [4.647, 7.905, 7.657], [0.207, 8.446, 2.562], [0.603, 0.231, 1.319], [7.195, 7.482, 1.537], [3.896, 5.01, 5.209], [2.138, 9.455, 10.18], [9.299, 1.158, 0.315], [10.007, 11.246, 9.263], [10.036, 0.135, 6.47], [6.496, 11.086, 4.481], [9.293, 5.528, 2.715], [10.891, 8.012, 10.06], [2.911, 7.382, 2.007], [2.177, 7.552, 5.115], [2.687, 4.782, 2.208], [0.945, 5.266, 7.277], [3.936, 10.842, 5.257], [5.585, 2.094, 8.926], [0.437, 5.942, 0.851]]}}, "run_times": ["melt and quench on the learned potential PET-MAD-S 1.6 (with VASP's single points, to correct its pressure), 6 runs (98 to 103 atoms): 7,008 to 8,843 s each on 4 vCPUs (AMD EPYC).", "r²SCAN+rVV10 relaxation in VASP, 6 runs (98 to 103 atoms): 490 to 2,051 s each on 16 vCPUs (AMD EPYC).", "r²SCAN response to a field in VASP, 4 runs (98 to 103 atoms): 2,110 to 4,389 s each on 16 vCPUs (AMD EPYC).", "r²SCAN+rVV10 force constants in VASP, 4 runs (98 to 103 atoms): 1,146 to 1,860 s each on 16 vCPUs (AMD EPYC).", "r²SCAN+rVV10 elastic constants in VASP, 6 runs (98 to 103 atoms): 1,382 to 3,424 s each on 16 vCPUs (AMD EPYC, Intel Xeon).", "HSE06 levels in VASP, 4 runs (98 to 103 atoms): 311 to 562 s each on 16 vCPUs (AMD EPYC, Intel Xeon).", "r²SCAN optical spectrum in VASP, 4 runs (98 to 103 atoms): 703 to 1,565 s each on 16 vCPUs (AMD EPYC, Intel Xeon).", "r²SCAN response to a field in VASP (again, by damped steps, as the Born charges had missed their sum rule) (98 atoms): 4,381 s on 16 vCPUs (AMD EPYC)."]}